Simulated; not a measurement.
{"formula": "Sr3MgH8", "space_group": "P6_3mc", "property": "refractive index and optical absorption", "method": {"name": "r²SCAN by independent particles, moved to HSE06's gap, without excitons, local fields, phonons or spin–orbit coupling", "program": "dft", "known_error": "In our tests on 54 crystals with direct gaps over 1.2 eV, it missed the refractive index measured below the gap by 3% on average, while Abbe numbers were about a quarter too high, and absorption near the edge was often only half the measured."}, "notes": ["The onsets share the error of HSE06's gap. In our tests on 150 semiconductors to which it gave 1 to 4 eV, HSE06 missed the measured gap by 0.3 eV on average, and was up to about 1 eV too narrow in ionic ones.", "Coordinates of k are in the reciprocal axes of the conventional cell.", "The remaining notes are on the crystal's structure and ground state.", "The gap in r²SCAN is typically 20 to 30% too narrow, by our tests."], "structure": {"cell": {"a": 7.749, "c": 5.892}, "sites": [["Sr", "6c", 0.1716, 0.8284, 0], ["Mg", "2b", "1/3", "2/3", 0.4972], ["H", "2a", 0, 0, 0.2841], ["H", "2b", "1/3", "2/3", 0.8429], ["H", "6c", 0.1821, 0.8179, 0.5849], ["H", "6c", 0.4537, 0.5463, 0.2771]], "relaxed_in": "r²SCAN", "starting_structure": "a calculated one from the Alexandria database"}, "values": {"refractive_index_at_long_wavelengths": 1.98, "electronic_permittivity": 3.91, "refractive_index_at_589_nm": 2.05, "refractive_index_at_589_nm_by_polarisation": {"across c": 2.04, "along c": 2.06}, "birefringence_at_long_wavelengths": 0.013, "birefringence_at_589_nm": 0.016, "abbe_number": 19, "onset_of_direct_absorption_at_1_per_μm_eV": 4.43, "onset_above_band_gap_eV": 0.43, "onset_of_direct_absorption_at_10_per_μm_eV": 4.61, "direct_absorption_at_589_nm_per_μm": 0, "efficiency_of_an_ideal_solar_cell_0.5_μm_thick_by_direct_absorption_percent": 0.0}, "ground_state": {"method": "r²SCAN", "program": "dft", "energy_above_hull_meV_per_atom": 28, "magnetic_order": "none"}, "notes_on_the_results": {"notes": ["Every transition is moved up by 0.51 eV, which makes the least direct gap 4.43 eV, as in HSE06. The band gap in HSE06 is 3.99 eV, and without phonons nothing is absorbed between the two.", "The transition across r²SCAN's least direct gap, at a point near k = (0.26, 0.26, 0.43), is weak: its Kane energy 2|p|²/m is 0.27 eV, as a mean over polarisations (0.06 across c and 0.70 along c). That is summed over the 2 transitions within about 0.03 eV of the lowest. The first transition at that point whose mean Kane energy is 1 eV or more lies 0.98 eV higher.", "The polarisations' onsets lie close together: their spread, from where one reaches 1 per μm to where all do, is 0.03 eV.", "Up to 11 eV, the mean ε₂, smoothed by 0.1 eV, has a peak of 7.4 at 5.9 eV."]}, "run_times": {"this_property": ["HSE06 single point with band energies (24 atoms, 36 k-points, bands at 6 k-points): 38 s on 16 vCPUs (Intel Xeon).", "r²SCAN single point with independent-particle optics (24 atoms, 80 k-points, 146 bands, k·p interpolation between the k-points): 2.0 min on 4 vCPUs (Intel Xeon).", "r²SCAN single point with independent-particle optics (24 atoms, 80 k-points, 1 k-point for the optics, 71 empty bands): 50 s on 4 vCPUs (Intel Xeon).", "Together these used 21 vCPU-minutes."]}}